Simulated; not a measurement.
{"stack_from_the_bottom_up": "Ru(0001) | 4 atomic planes of Ta(110) | Ru(0001)", "subject": "The electrical resistance and the adhesion of a thin crystalline layer between two conductors, as at the floor of a via in a chip's wiring.", "series": ["Conductors on both sides of 4 atomic planes of Ta(110) (what changes is the conductor, and with it the match of the lattices)", "Ru(0001) | 4 atomic planes of Ta(110) | another conductor (what changes is that conductor, and with it the match of the lattices)", "Films of Ta(110) between two crystals of Ru(0001) (what changes is the film's thickness)", "Liners between two crystals of Ru(0001) (what changes is the liner, which is one sheet, a film of about 1 nm, or a few such films)"], "method": {"structure": "Plane-wave PAW r²SCAN in our DFT code, at 0 K, with a smooth cutoff centred on 450 eV and no spin–orbit coupling. The slab has 146 atoms and 70 Å², with vacuum beyond it and a dipole correction. Its crystals share one plane lattice, at which each bulk was relaxed along the normal. Each lead's outer planes keep that bulk's spacing, and the upper ones move as one block. The rest was relaxed with 12 k-points in the plane and 0.2 eV of Gaussian smearing, without spin.", "search": "The learned potentials PET-MAD-XS and PET-MAD proposed forms, in 360 relaxations and short anneals. Those varied each crystal's translation and twin, and the number of each lead's atoms at its face (by whole formula units), which come from or go to its bulk. 2 of 2 independent searches ended within 0.01 J/m² of PET-MAD's lowest. r²SCAN relaxed 1 form, and the lowest that kept both leads' crystals whole is given. The faces, their terminations and orientation, and the repeat were chosen, and not searched. The interfaces were kept sharp, so mixing and reaction weren't tried.", "resistance": "Landauer transmission at zero bias between two semi-infinite perfect crystals, from plane-wave PAW DFT in our DFT code, in r²SCAN, PBEsol and LAK (the meta-GGA of Lebeda, Aschebrock and Kümmel), all on one structure. The junction's potential comes from a slab of 267 atoms, with about 15 Å or more of each crystal, k-points that span 38 Å or more, a Gaussian smearing of 0.1 eV and no search for lower electronic states. Each crystal's potential comes from a bulk run of its own. The plane waves fade out smoothly around 450 eV in r²SCAN, 360 eV in PBEsol and 570 eV in LAK. The conductance per area, G, is averaged over the electrons' energies at 300 K, with the atoms at rest, and is summed over 82 inequivalent k-points in r²SCAN, on a fixed mesh of 20×8. With G₁ and G₂ the perfect crystals' ballistic conductances, the specific resistance is 1/G − (1/G₁ + 1/G₂)/2, a formula that takes the arriving electrons' directions to be randomised. 1 fΩ m² is 10⁻¹⁵ Ω m².", "adhesion": "The work of adhesion parts two materials. A bare lead is left with a perfect, pure face, for which any atoms come from or go to its bulk, and a film stays on its other side. The stack has the same layers from both ends, so only its upper side was parted. Each half keeps the stack's plane lattice, and was shaken and relaxed by r²SCAN, with no search for reconstructions. The energies are single points with 24 k-points and 0.15 eV of smearing, extrapolated to none, each with a search for lower electronic states, which tries other magnetic orders in r²SCAN only. PBEsol and RPBE use r²SCAN's structures, scaled evenly to their own mean volume of the two leads."}, "checks_and_errors": {"resistance": "This method missed its lab check. On sharp joins of 27 pairs of elemental metals, the main method differed from the resistances measured in cold, mostly sputtered multilayers by a factor of 1.8 on average, with 16 too high, and several off by over threefold. A magnet counted by a quarter of the sum of its two spins' resistances. Without the 4 pairs that mix most in those samples the mean factor was 1.6. Where two pairs' measurements differ by over 75%, it ordered them rightly 83% of the time. Through a layer of h-BN it was many orders of magnitude under the one measurement, whose transferred sheet may not have been in clean contact. We found no usable measurement for a conducting liner, a residue or a compound's join. As a second code, SIESTA with TBtrans repeated 88 of our smaller junctions in PBEsol, on the same structures and by the same formula. Of those, 53 had a liner or residue, and 81 were drawn at random. It gave no result on 2 more. It hadn't finished 2 more. Our DFT code's whole resistance differed from SIESTA's by a median 1.9%, and by at most 17%.", "adhesion": "Works of adhesion missed our lab check, on 12 similar pairs, nearly all with Cu. Clean cells at 0 K differed from the measurements, most of which were made hot, by 99% of their size on average (10 too high).", "our_tests_of_these_stacks": "In 12 stacks, longer leads with refined k-points moved the resistance by under 4%, but by 9% through graphene. In eight, denser k-points moved the work by under 1%. Relaxing 4 Å more of each lead moved the work by up to 3%, and the resistance by up to 4% in six joins and by 5, 9 and 21% through three crystalline films. In 11 such stacks drawn at random, a search of twice the effort from another seed found a form over 0.01 J/m² lower once, by 0.08 J/m². The match matters more: Mo(001) | TiN(001) | Mo(001) had about three times the resistance and twice the adhesion with Mo[100] along TiN[110], atom for atom, as with their cube axes aligned, at 8:9 cells.", "limits": "The film has no vacancies or grain boundaries, and its atoms are at rest, so it lacks a real film's own resistivity, and its resistance needn't rise with its thickness. A real liner is often amorphous, off its formula or oxidised. A small repeat has no widely spaced misfit dislocations, and fixes the crystals' orientation and strain."}, "layers_in_r²SCAN": {"lower Ru": {"crystal": "hcp", "surface_cells": 11, "principal_strains_in_the_plane_percent": [0.0, -0.1], "strain_along_the_normal_percent": 0.0}, "Ta": {"crystal": "bcc", "surface_cells": 9, "principal_strains_in_the_plane_percent": [0.1, 0.0], "height_from_its_lowest_atom_to_its_highest_A": 7.01, "mean_and_largest_distance_of_an_atom_from_its_crystal's_site_A": [0.02, 0.02], "least_angle_between_its_closest_rows_and_those_of_the_crystal_below_deg": 5}, "upper Ru": {"crystal": "hcp", "surface_cells": 11, "principal_strains_in_the_plane_percent": [0.0, -0.1], "strain_along_the_normal_percent": 0.0, "least_angle_between_its_closest_rows_and_those_of_the_crystal_below_deg": 5}, "atoms_added_to_the_lower_and_the_upper_lead's_perfect_face": [0, 0]}, "resistance": {"by_method": {"r²SCAN": {"specific_resistance_fOhm_m2": 1.32, "conductance_per_fOhm_m2": 0.5233, "perfect_crystal's_ballistic_conductance_per_fOhm_m2": 1.69, "percent_of_channels_reflected": 69.0, "change_in_the_resistance_on_every_other_k_point_percent": 3.3}, "PBEsol": {"specific_resistance_fOhm_m2": 1.31, "conductance_per_fOhm_m2": 0.5256, "perfect_crystal's_ballistic_conductance_per_fOhm_m2": 1.68, "percent_of_channels_reflected": 68.7, "change_in_the_resistance_on_every_other_k_point_percent": 4.6}, "LAK": {"specific_resistance_fOhm_m2": 1.37, "conductance_per_fOhm_m2": 0.5102, "perfect_crystal's_ballistic_conductance_per_fOhm_m2": 1.69, "percent_of_channels_reflected": 69.9, "change_in_the_resistance_on_every_other_k_point_percent": 0.6}}, "range_across_methods_as_percent_of_their_mean": 4.6, "what_it_adds_to_a_via_of_10_by_10_nm_in_r²SCAN_ohm": 13.2}, "adhesion": {"Ta | upper Ru": {"work_of_adhesion_J_m2": {"r²SCAN": 5.37, "PBEsol": 5.5, "RPBE": 4.6}, "work_functions_of_the_parted_faces_in_r²SCAN_eV": {"lower half": 4.85, "upper half": 4.96}}}, "with_copper_for_comparison": {"Cu(111) | 4 atomic planes of Ta(110) | Cu(111)": {"specific_resistance_fOhm_m2": {"r²SCAN": 1.41, "PBEsol": 1.27, "LAK": 1.63}, "work_of_adhesion_J_m2": {"r²SCAN": 3.49, "PBEsol": 3.61, "RPBE": 2.76}}}, "bonds_and_charges_in_r²SCAN": {"lower Ru | Ta": {"spacing_of_the_two_first_layers_A": 2.28, "their_ranges_of_heights_A": [0.08, 0.02], "pairs_of_the_two_materials": {"Ru-Ta": {"shortest_A": 2.57, "within_3.48_A": {"per_nm2": 44.5, "mean_A": 2.87}}}, "atoms_at_the_interface": {"lower Ru": {"Ru": {"atoms": 11, "mean_bader_charge_e": -0.34}}, "Ta": {"Ta": {"atoms": 9, "mean_bader_charge_e": 0.4}}}}, "Ta | upper Ru": {"spacing_of_the_two_first_layers_A": 2.28, "their_ranges_of_heights_A": [0.02, 0.08], "pairs_of_the_two_materials": {"Ta-Ru": {"shortest_A": 2.57, "within_3.48_A": {"per_nm2": 44.5, "mean_A": 2.87}}}, "atoms_at_the_interface": {"Ta": {"Ta": {"atoms": 9, "mean_bader_charge_e": 0.4}}, "upper Ru": {"Ru": {"atoms": 11, "mean_bader_charge_e": -0.34}}}}, "the leads' deeper relaxed planes": {"lower Ru": {"Ru": {"atoms": 22, "mean_bader_charge_e": 0.01}}, "upper Ru": {"Ru": {"atoms": 22, "mean_bader_charge_e": 0.01}}}, "net_bader_charge_e_per_nm2": {"lower Ru": -5.3, "Ta": 10.6, "upper Ru": -5.3}}, "structure": {"about": "The relaxed slab. Its first 22 atoms and its next 22 are perfect crystal, which the lower and the upper lead continue.", "cell_A": [[4.6805, 0.0, 0.0], [-2.3402, 14.8727, 0.0], [0.0, 0.0, 42.0]], "atoms_A": [["Ru", 0.0, 0.0, 8.631], ["Ru", 0.0, 2.704, 8.631], ["Ru", 0.0, 5.408, 8.631], ["Ru", 0.0, 8.112, 8.631], ["Ru", 0.0, 10.817, 8.631], ["Ru", 0.0, 13.521, 8.631], ["Ru", 2.34, 1.352, 8.631], ["Ru", 2.34, 4.056, 8.631], ["Ru", 2.34, 6.76, 8.631], ["Ru", 2.34, 9.464, 8.631], ["Ru", 2.34, 12.169, 8.631], ["Ru", -1.56, 13.521, 6.5], ["Ru", 0.78, 1.352, 6.5], ["Ru", 0.78, 4.056, 6.5], ["Ru", 0.78, 6.76, 6.5], ["Ru", 0.78, 9.464, 6.5], ["Ru", 0.78, 12.169, 6.5], ["Ru", 3.12, 0.0, 6.5], ["Ru", 3.12, 2.704, 6.5], ["Ru", 3.12, 5.408, 6.5], ["Ru", 3.12, 8.112, 6.5], ["Ru", -1.56, 10.817, 6.5], ["Ru", 2.342, 4.058, 32.966], ["Ru", 2.342, 1.354, 32.966], ["Ru", 0.001, 13.522, 32.966], ["Ru", 0.001, 10.818, 32.966], ["Ru", 0.001, 8.114, 32.966], ["Ru", 0.001, 5.41, 32.966], ["Ru", 0.001, 2.706, 32.966], ["Ru", 0.001, 0.001, 32.966], ["Ru", 2.342, 12.17, 32.966], ["Ru", 2.342, 9.466, 32.966], ["Ru", 2.342, 6.762, 32.966], ["Ru", 3.122, 2.706, 35.098], ["Ru", 3.122, 0.001, 35.098], ["Ru", 0.782, 12.17, 35.098], ["Ru", 0.782, 9.466, 35.098], ["Ru", 0.782, 6.762, 35.098], ["Ru", 0.782, 4.058, 35.098], ["Ru", 0.782, 1.354, 35.098], ["Ru", -1.559, 13.522, 35.098], ["Ru", -1.559, 10.818, 35.098], ["Ru", 3.122, 8.114, 35.098], ["Ru", 3.122, 5.41, 35.098], ["Ru", -1.504, 13.533, 15.033], ["Ru", 0.827, 1.332, 15.017], ["Ru", 0.763, 4.028, 15.007], ["Ru", 0.726, 6.756, 15.071], ["Ru", 0.749, 9.488, 15.03], ["Ru", 0.81, 12.193, 14.997], ["Ru", 3.183, -0.004, 15.046], ["Ru", 3.136, 2.676, 14.989], ["Ru", 3.078, 5.389, 15.048], ["Ru", 3.07, 8.122, 15.064], ["Ru", -1.563, 10.845, 14.994], ["Ru", 0.037, -0.002, 12.876], ["Ru", 0.02, 2.698, 12.874], ["Ru", -0.014, 5.411, 12.904], ["Ru", -0.019, 8.11, 12.908], ["Ru", 0.01, 10.818, 12.881], ["Ru", 0.036, 13.527, 12.874], ["Ru", 2.373, 1.343, 12.872], ["Ru", 2.342, 4.057, 12.889], ["Ru", 2.319, 6.761, 12.909], ["Ru", 2.333, 9.461, 12.898], ["Ru", 2.367, 12.176, 12.871], ["Ru", -1.543, 13.522, 10.763], ["Ru", 0.795, 1.351, 10.764], ["Ru", 0.78, 4.061, 10.768], ["Ru", 0.769, 6.762, 10.768], ["Ru", 0.775, 9.46, 10.769], ["Ru", 0.791, 12.169, 10.765], ["Ru", 3.139, 0.0, 10.762], ["Ru", 3.128, 2.706, 10.767], ["Ru", 3.114, 5.413, 10.769], ["Ru", 3.11, 8.11, 10.769], ["Ru", -1.557, 10.813, 10.767], ["Ta", 1.992, 3.376, 17.294], ["Ta", -0.345, 5.024, 17.301], ["Ta", 1.992, 6.674, 17.311], ["Ta", -0.347, 8.325, 17.308], ["Ta", 1.995, 9.974, 17.297], ["Ta", -0.354, 11.622, 17.296], ["Ta", 1.973, 13.277, 17.311], ["Ta", 1.97, 0.065, 17.318], ["Ta", 4.319, 1.724, 17.303], ["Ta", 1.974, 1.717, 19.651], ["Ta", -0.364, 3.366, 19.649], ["Ta", 1.979, 5.016, 19.65], ["Ta", -0.358, 6.672, 19.654], ["Ta", 1.981, 8.329, 19.653], ["Ta", -0.363, 9.981, 19.651], ["Ta", 1.975, 11.63, 19.651], ["Ta", -0.367, 13.28, 19.653], ["Ta", 4.313, 0.063, 19.653], ["Ta", 1.981, 0.064, 21.944], ["Ta", 4.319, 1.719, 21.947], ["Ta", 1.976, 3.369, 21.948], ["Ta", -0.366, 5.018, 21.947], ["Ta", 1.972, 6.672, 21.945], ["Ta", -0.367, 8.327, 21.946], ["Ta", 1.975, 9.978, 21.949], ["Ta", -0.363, 11.627, 21.95], ["Ta", 1.981, 13.28, 21.946], ["Ta", -0.348, 13.285, 24.291], ["Ta", 4.331, 0.063, 24.287], ["Ta", 1.993, 1.713, 24.297], ["Ta", -0.35, 3.362, 24.304], ["Ta", 1.978, 5.012, 24.296], ["Ta", -0.37, 6.671, 24.281], ["Ta", 1.972, 8.331, 24.287], ["Ta", -0.356, 9.987, 24.302], ["Ta", 1.994, 11.635, 24.303], ["Ru", 3.105, 2.733, 26.588], ["Ru", 3.068, 0.004, 26.527], ["Ru", 0.752, 12.145, 26.571], ["Ru", 0.814, 9.441, 26.6], ["Ru", 0.844, 6.766, 26.554], ["Ru", 0.796, 4.085, 26.61], ["Ru", 0.739, 1.371, 26.549], ["Ru", -1.608, 13.51, 26.536], ["Ru", -1.559, 10.788, 26.606], ["Ru", 3.18, 8.101, 26.563], ["Ru", 3.168, 5.429, 26.584], ["Ru", 2.361, 4.062, 28.724], ["Ru", 2.328, 1.35, 28.695], ["Ru", -0.017, 13.524, 28.691], ["Ru", 0.013, 10.815, 28.718], ["Ru", 0.038, 8.107, 28.724], ["Ru", 0.034, 5.418, 28.727], ["Ru", 0.003, 2.704, 28.709], ["Ru", 4.661, 0.0, 28.689], ["Ru", 2.336, 12.173, 28.702], ["Ru", 2.369, 9.458, 28.727], ["Ru", 2.379, 6.764, 28.722], ["Ru", 3.121, 2.701, 30.83], ["Ru", 3.111, 0.001, 30.83], ["Ru", 0.778, 12.176, 30.829], ["Ru", 0.794, 9.466, 30.832], ["Ru", 0.801, 6.763, 30.836], ["Ru", 0.789, 4.056, 30.832], ["Ru", 0.774, 1.35, 30.829], ["Ru", -1.568, 13.526, 30.83], ["Ru", -1.555, 10.822, 30.831], ["Ru", 3.14, 8.112, 30.835], ["Ru", 3.137, 5.411, 30.834]]}, "run_times": ["r²SCAN relaxation of a bulk crystal, in our DFT code, 2 runs (1 to 2 atoms): 5 to 7 s each on 8 vCPUs (AMD EPYC).", "r²SCAN relaxation of the bulk crystals on their common plane lattice, in our DFT code (1 atoms): 43 s on 8 vCPUs (AMD EPYC).", "search for the stack's forms with the learned potentials PET-MAD-XS and PET-MAD, 2 runs (146 atoms): 467 to 549 s each on 16 vCPUs (AMD EPYC, Intel Xeon).", "r²SCAN relaxation of the stack, in our DFT code (146 atoms): 37 s on one H200.", "r²SCAN single point, in our DFT code, 3 runs (55 to 146 atoms): 39 to 122 s each on one H200.", "r²SCAN relaxation of one of the parted halves, in our DFT code, 2 runs (55 to 91 atoms): 9 to 24 s each on one H200.", "PBEsol relaxation of a bulk crystal, in our DFT code (2 atoms): 10 s on 8 vCPUs (AMD EPYC).", "PBEsol single point, in our DFT code, 3 runs (55 to 146 atoms): 23 to 66 s each on one H200.", "RPBE relaxation of a bulk crystal, in our DFT code (2 atoms): 7 s on 8 vCPUs (AMD EPYC).", "RPBE single point, in our DFT code, 3 runs (55 to 146 atoms): 24 to 70 s each on one H200.", "r²SCAN transmission in our DFT code (267 atoms): 203 s on one H200.", "PBEsol transmission in our DFT code (267 atoms): 176 s on one H200.", "LAK transmission in our DFT code (267 atoms): 234 s on one H200."]}